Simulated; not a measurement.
{"formula": "PrMgSn", "space_group": "I4/mmm", "property": "plasma frequency and Fermi velocity", "method": {"name": "r²SCAN", "program": "Our DFT code and BoltzTraP2 26.3.1", "known_error": "In our tests on 28 metals, its plasma frequencies missed the measured ones by 13% in the median and were mostly too high, most of all in the magnets Fe and FeSn, at 1.7 and 2.6 times the measured."}, "notes": ["BoltzTraP2 interpolated the bands from 1885 irreducible k-points. The sums over the Fermi surface are at 300 K, without spin–orbit coupling. The plasma frequency is Drude's, unscreened. All electrons are taken to have one mean free path λ, which isn't calculated. Correlations that make electrons heavier are left out.", "The remaining notes are on the crystal's structure and ground state.", "Pr is calculated as trivalent, with its 4f electrons held in the core, so their moment and levels are left out. Its PAW file is pslibrary's, regenerated with an added f projector that was set by agreement with VASP.", "The ground state's values with spin–orbit coupling are our DFT code's without it, plus the changes that VASP finds in r²SCAN, since our DFT code can't add it with our PAW files that hold 4f electrons in the core."], "caution": "The crystal's structure or ground state is in some doubt; see the notes after the results.", "values": {"plasma_frequency_eV": 2.81, "rms_fermi_velocity_1e5_m_per_s": 4.44, "resistivity_times_mean_free_path_1e-16_ohm_m2": 29.5, "lowest_plasma_frequency_eV": 2.06, "highest_plasma_frequency_eV": 3.12, "resistivity_times_mean_free_path_along_best_axis_1e-16_ohm_m2": 25.0, "resistivity_times_mean_free_path_along_worst_axis_1e-16_ohm_m2": 46.2}, "structure": {"cell": {"a": 4.53, "c": 16.309}, "sites": [["Pr", "4e", 0, 0, 0.1647], ["Mg", "4c", 0, 0.5, 0], ["Sn", "4e", 0, 0, 0.3677]], "relaxed_in": "r²SCAN", "starting_structure": "a calculated one from the Materials Project"}, "ground_state": {"method": "r²SCAN", "program": "our DFT code", "energy_above_hull_meV_per_atom": 0, "magnetic_order_without_4f_moments": "none"}, "notes_on_the_results": {"notes": ["The plasma frequency is 3.12 eV in the ab plane and 2.06 along c, with a root mean square of 2.81.", "The resistivity times λ is 25.0 × 10⁻¹⁶ Ω m² in the ab plane and 46.2 along c, with a harmonic mean of 29.5.", "The remaining notes are on the crystal's structure and ground state.", "Learned potentials relaxed some other structures of this formula and put them higher, and DFT didn't calculate them, so one may still be lower."]}, "run_times": {"this_property": ["Our DFT code, r²SCAN single point with band energies, 2 runs (6 atoms, 288 k-points): 13 s (bands at 48 k-points) and 18 s (bands at 117 k-points) on 4 vCPUs (AMD EPYC).", "Our DFT code, r²SCAN single point with band energies, 7 runs (6 atoms, 288 k-points): from 6 s (bands at 320 k-points) to 29 s (bands at 1,885 k-points) on 16 vCPUs, summing to 81 s.", "BoltzTraP2, band interpolation and Boltzmann transport, 5 runs (6 atoms, 6 bands): from 2 s (48 irreducible k-points) to 22 s (1,885 irreducible k-points) on 4 vCPUs (Intel Xeon), summing to 35 s.", "Together these used 26 vCPU-minutes."]}}